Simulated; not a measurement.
{"material": "Sn on AlSb(001)", "family": "semiconductors under one contact", "design": {"semiconductor": "AlSb", "face": "(001)", "contact": "Sn"}, "name": "Sn on AlSb(001)", "semiconductor": "AlSb", "semiconductor_face": "(001)", "contact": "Sn", "contact_structure": "white tin", "contact_space_group": "I4_1/amd", "spin": "none, so any magnetic order is left out", "terminating_element": null, "segregated_element": null, "method": "Periodic cells of alternating semiconductor and contact, each with two interfaces and its own orientation of the contact, which takes the strain. The learned potential PET-MAD chose each cell's endings and arrangement. Our DFT code then relaxed all but the semiconductor's middle in r²SCAN (PAW, 480 eV). A barrier joins r²SCAN's Fermi level to the bulk's HSE06 band edges through the electrostatic potential in that middle, with spin–orbit coupling in the valence edge. It and the interface energy are means of the cell's two interfaces. The interface energy is against the bulk semiconductor and the strained contact, whose strain energy is the learned potential's, at the chemical potentials given, which are in the middle of any range that is left free, and against the pure element for any added atoms. That with no reservoir has each cell at the potentials that favour it least, of those that the two crystals allow. A relaxation has settled once its forces are under 0.12 eV/Å and the next step promises under 0.03 eV, or once they are under 0.35 eV/Å and two steps have gained under 0.03 eV.", "check_against_measurements": {"summary": "The calculated electron barriers were compared with 84 published values, for cleanly laid metals and a few silicides on 16 semiconductors, and their difference between two semiconductors under one contact was 0.42 eV off (root mean square), or 0.38 eV without two partly finished cases. Diamond, SiC, GaN and ZnO were then set aside, as their barriers had been 0.6 to 1.2 eV off in separate checks of changing the contact, and on the other eleven it was 0.30 eV off, against 0.58 eV for predicting none, with barriers that were 0.16 eV too low on average, and nearly 0.4 eV on ZnS, ZnTe and CdTe. The difference between two contacts on one III–V crystal was worse than predicting none, and so was that between two nitrides or other such compounds on Si or Ge. On Ge, counting a later comparison, six of the seven contacts that were calculated under 0.35 eV measure 0.49 to 0.60. The ordered alloys, InAs, GaSb, AlSb, AlP, BP, BAs, BeTe, CdSe, the polar faces of CdS, compound contacts on any of these but Si and Ge, hole barriers, interface energies and the effect of changing the face are unchecked.", "properties": {"electron barrier": {"bar": "missed, with an error in a change of 0.42 eV, against a bar of 0.40 and 1.50 for predicting no change, once two partly finished cases are counted", "least_change_taken_as_resolved": "0.45 eV"}}, "failed": {"a barrier's change between two contacts on one III–V crystal": "an error in a change of 0.22 eV, against a bar of 0.40 and 0.17 for predicting no change", "a barrier's change between two nitrides or other such compounds on Si or Ge": "an error in a change of 0.36 eV, against a bar of 0.40 and 0.26 for predicting no change"}}, "notes": ["with one cell, the barrier is that of the arrangement found, and another search could give a different one", "every interface is clean and at 0 K; the search lets the outer 3 to 4 Å of each crystal mix, which for a reactive metal can take up most or all of the contact, as that may be only 11 Å thick", "the search is short and can miss the lowest arrangement, and the barriers have no image lowering or band bending", "the k-mesh is shifted to leave out the zone's centre, so states at a band's very edge aren't sampled; a negative barrier means that the Fermi level lies in the band, and its size is rough", "VASP supplied the band edges' small steps from the k-mesh to the true extrema, and the spin–orbit shift"], "caution": "Some of these results are doubtful; see the notes after them.", "electron_barrier_eV": 0.26, "hole_barrier_eV": 1.31, "hse06_band_gap_eV": 1.57, "interface_energy_J_per_m2": 0.23, "interface_energy_with_no_reservoir_J_per_m2": 0.34, "values_are": "means over the cells", "cells_without_a_result": 0, "barrier_standard_error_eV": 0.14, "barrier_standard_error_is": "from the 0.14 eV by which such a contact's cells usually scatter", "chemical_potentials_against_the_elements_eV": {"Al": -0.27, "Sb": -0.27, "Sn": 0.0}, "cells": [{"contact_face": "(100)", "contact_strains_percent": [5.0, -3.0], "area_angstrom2": 38.2, "formula": "Al14Sb16Sn20", "electron_barrier_eV": 0.26, "hole_barrier_eV": 1.31, "interface_energy_J_per_m2": 0.23, "k_mesh": [4, 4, 1], "largest_force_eV_per_angstrom": 0.05, "relaxation_settled": true, "thickest_mixed_layer_angstrom": 0.0, "contact_atoms": 20, "contact_atoms_over_3.6_angstrom_from_the_semiconductors": 16, "structure_from_the_learned_potential": {"lattice_angstrom": [[4.37, 4.37, 0.0], [-4.37, 4.37, 0.0], [2.205, -2.184, 40.406]], "species": ["Sn", "Sn", "Sn", "Sn", "Sn", "Sn", "Sn", "Sn", "Sb", "Sb", "Al", "Al", "Sb", "Sb", "Al", "Al", "Sb", "Sb", "Al", "Al", "Sb", "Sb", "Al", "Al", "Sb", "Sb", "Al", "Al", "Sb", "Sb", "Al", "Al", "Sb", "Sb", "Al", "Al", "Sb", "Sb", "Sn", "Sn", "Sn", "Sn", "Sn", "Sn", "Sn", "Sn", "Sn", "Sn", "Sn", "Sn"], "cartesian_positions_angstrom": [[2.22, 4.369, -16.539], [-2.167, 4.342, -16.529], [0.039, 2.21, -16.285], [0.012, 6.504, -16.274], [0.004, 1.45, -13.5], [-0.001, 7.294, -13.498], [2.187, 6.562, -11.88], [2.182, 2.193, -11.876], [-2.114, 4.378, -10.042], [2.105, 4.378, -10.044], [4.364, 4.373, -8.565], [-0.004, 4.373, -8.424], [0.0, 2.152, -6.97], [0.0, 6.591, -6.971], [-2.185, 2.185, -5.408], [2.185, 2.185, -5.408], [-2.185, 4.37, -3.863], [2.185, 4.37, -3.863], [0.0, 0.0, -2.318], [0.0, 4.37, -2.318], [0.0, 2.185, -0.772], [0.0, 6.555, -0.772], [2.185, 6.555, 0.772], [2.185, 2.185, 0.772], [-2.185, 4.37, 2.318], [2.185, 4.37, 2.318], [0.0, 0.0, 3.863], [0.0, 4.37, 3.863], [0.0, 2.185, 5.408], [0.0, 6.555, 5.408], [-2.187, 2.183, 6.934], [2.185, 2.182, 6.935], [-2.145, 4.368, 8.499], [2.155, 4.368, 8.499], [-4.365, 4.367, 9.951], [0.005, 4.369, 10.094], [0.004, 2.105, 11.571], [0.0, 6.63, 11.573], [-2.182, 2.182, 13.406], [-2.182, 6.545, 13.412], [1.459, 4.365, 15.032], [-1.438, 4.359, 15.036], [2.244, 4.373, 17.806], [-2.213, 4.365, 17.808], [0.011, 6.54, 18.062], [0.024, 2.193, 18.07], [-0.014, 6.577, 20.966], [2.166, 4.396, 20.961], [0.03, 2.154, 20.973], [-2.144, 4.343, 20.954]]}, "structure_relaxed_in_r2scan": {"lattice_angstrom": [[4.37, 4.37, 0.0], [-4.37, 4.37, 0.0], [2.321, -1.908, 39.925]], "species": ["Sn", "Sn", "Sn", "Sn", "Sn", "Sn", "Sn", "Sn", "Sb", "Sb", "Al", "Al", "Sb", "Sb", "Al", "Al", "Sb", "Sb", "Al", "Al", "Sb", "Sb", "Al", "Al", "Sb", "Sb", "Al", "Al", "Sb", "Sb", "Al", "Al", "Sb", "Sb", "Al", "Al", "Sb", "Sb", "Sn", "Sn", "Sn", "Sn", "Sn", "Sn", "Sn", "Sn", "Sn", "Sn", "Sn", "Sn"], "cartesian_positions_angstrom": [[2.456, 4.43, -16.486], [-1.984, 4.532, -16.515], [0.224, 2.383, -16.221], [0.298, 6.596, -16.261], [-0.092, 1.421, -13.512], [-0.061, 7.28, -13.486], [2.124, 6.554, -11.837], [2.105, 2.168, -11.865], [-2.111, 4.372, -9.997], [2.103, 4.355, -10.003], [4.368, 4.366, -8.557], [-0.0, 4.368, -8.404], [-0.003, 2.148, -6.944], [-0.001, 6.586, -6.943], [-2.185, 2.185, -5.408], [2.185, 2.185, -5.408], [-2.185, 4.37, -3.863], [2.185, 4.37, -3.863], [0.0, 0.0, -2.318], [0.0, 4.37, -2.318], [0.0, 2.185, -0.772], [0.0, 6.555, -0.772], [2.185, 6.555, 0.772], [2.185, 2.185, 0.772], [-2.185, 4.37, 2.318], [2.185, 4.37, 2.318], [0.0, 0.0, 3.863], [0.0, 4.37, 3.863], [0.0, 2.185, 5.408], [0.0, 6.555, 5.408], [-2.182, 2.196, 6.946], [2.189, 2.196, 6.944], [-2.129, 4.385, 8.484], [2.176, 4.383, 8.486], [-4.342, 4.405, 9.952], [0.027, 4.4, 10.1], [0.045, 2.144, 11.554], [0.059, 6.666, 11.542], [-2.136, 2.167, 13.413], [-2.118, 6.555, 13.394], [1.521, 4.348, 15.082], [-1.364, 4.371, 15.036], [2.611, 4.744, 17.751], [-1.894, 4.79, 17.839], [0.376, 6.895, 18.062], [0.313, 2.595, 18.056], [-0.73, 6.101, 20.725], [1.451, 3.903, 20.692], [-0.541, 1.511, 20.757], [-2.719, 3.709, 20.788]]}}], "notes_on_the_results": {"notes": ["in cell 1 the two interfaces together are rich in the semiconductor's anions, as the search could choose among a face's endings and add atoms; a real contact with fewer to draw on could have another barrier", "the search could add or remove atoms at the chemical potentials given, as if from a reservoir, and the interface energy includes what that gained; had the two crystals been their only source, with pure elements left over, the same cells would give 0.34 J/m², or less if those elements reacted in turn"]}, "run_times": ["structure search with the learned potential PET-MAD (50 atoms): 295 s on 16 vCPUs (AMD EPYC).", "r²SCAN relaxation in our DFT code (50 atoms): 76 s on 16 vCPUs (AMD EPYC).", "r²SCAN single point in our DFT code (50 atoms): 60 s on 16 vCPUs (AMD EPYC)."]}